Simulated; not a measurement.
{"formula": "Y3CrO6", "space_group": "R-3", "property": "lattice thermal conductivity", "of": {"temperature_K": 600}, "method": {"name": "the phonons' Boltzmann equation with three-phonon, four-phonon and isotope scattering but none by spins, and wave-like tunnelling between branches, on forces from r²SCAN+U", "program": "The DFT code, phono3py 4.13 and FourPhonon 1.3, with our own scripts for the force constants", "known_error": "In our test of r²SCAN near 300 K on 44 crystals that are bonded in three dimensions, it lay typically 13% above single crystals' measured values and 50% above polycrystals', and one in ten was off by a factor of 2. None of those was a metal or a magnet, or held hydrogen."}, "notes": ["The crystal is taken as perfectly ordered, and any mixing of its elements on one kind of site, as in a solid solution, would usually lower the conductivity, and greatly if their masses differ widely.", "The conductivity is a mean over directions, for the perfect lattice as it is at 0 K, whether or not that survives to this temperature.", "The force constants were fitted to the forces in 70 randomly displaced supercells, with Born charges found by perturbation theory with PBEsol+U, on the crystal as relaxed in that, with a U of 2.8 eV on Cr.", "The forces are those of the ferromagnetic state that was calculated, at 0 K. Heat that the spins carry is left out, and so is their scattering of phonons. That scattering would lower the lattice's part, above all where the spins are disordered. In our test at 300 K, MnF₂, MnO and MnTe, and NiO and Fe₂O₃ with a U, came out at 0.7 to 1.4 times their measured conductivities, but Cr₂O₃ at 3.4 times.", "The strongest bonds set the cubic forces' share, which says little of a loosely held atom.", "The carriers' medians are weighted by the heat that each mode carries, and that of the free path needn't be the product of the other two. These medians follow whichever modes still carry the heat, so more scattering can raise them.", "Branches are counted from the lowest at each wavevector.", "The phonons' mesh has 375 wavevectors, and a listed mode's share of the heat is that of all its equivalent wavevectors together. The modes nearest Γ also stand for the longer waves that the mesh misses, so their shares, and those of the lowest frequencies, depend on the mesh.", "Tunnelling between branches is in the conductivity, and is left out of the shares of the heat and of the medians.", "An element's sites are numbered in the order in which the structure lists them.", "The heat capacity and the diffusivity too are the vibrations' alone.", "Wavevectors q are in the reciprocal axes of the conventional cell.", "The remaining notes are on the crystal's structure and ground state.", "In our tests on oxides, the gap in r²SCAN with a U missed measured ones by 0.5 eV on average, and was about as often too wide as too narrow.", "r²SCAN+U can choose the wrong magnetic order, or give one to a crystal that really has none."], "caution": "The crystal's structure or ground state is in some doubt; see the notes after the results.", "structure": {"cell": {"a": 9.345, "c": 10.662}, "sites": [["Y", "18f", 0.0426, 0.2676, 0.2017], ["Cr", "3a", 0, 0, 0], ["Cr", "3b", 0, 0, 0.5], ["O", "18f", 0.0279, 0.1841, 0.8868], ["O", "18f", 0.0284, 0.2021, 0.4031]], "relaxed_in": "r²SCAN+U (U = 1 eV on Cr)", "starting_structure": "a calculated one from the Alexandria database"}, "values": {"conductivity_W_per_m_K": 6.2, "conductivity_by_axis_W_per_m_K": {"a": 6.5, "b": 6.5, "c": 5.5}, "isotopically_pure_conductivity_W_per_m_K": 6.2, "conductivity_in_100_nm_grains_W_per_m_K": 4.1, "conductivity_by_axis_within_one_100_nm_grain_W_per_m_K": {"a": 4.4, "b": 4.4, "c": 3.5}, "frequency_below_which_heat_is_carried_in_100_nm_grains_cm-1": {"50%": 79, "90%": 203}, "percent_of_heat_by_the_lowest_three_branches_in_100_nm_grains": 70, "lattice_thermal_diffusivity_mm2_per_s": 2.1, "isochoric_heat_capacity_MJ_per_m3_K": 2.89, "heat_carriers": {"median_free_path_nm": 48, "median_speed_km_per_s": 3.5, "median_lifetime_ps": 12, "percent_of_heat_capacity_that_carries_half_the_heat": 0.47}, "frequency_below_which_heat_is_carried_cm-1": {"50%": 67, "90%": 168}, "percent_of_heat_by_frequency_cm-1": {"0 to 25": 5, "25 to 50": 26, "50 to 75": 33, "75 to 100": 12, "100 to 125": 8, "125 to 150": 4, "150 to 175": 3, "175 to 200": 2, "200 to 225": 2, "over 225": 5}, "percent_of_heat_by_branch": {"1": 25, "2": 31, "3": 25, "4": 2, "5": 2, "6": 1, "7 to 60": 14}, "modes_that_carry_the_most_heat": [{"branch": 3, "at": "q = (1/5, 0, 0)", "equivalent_wavevectors": 6, "frequency_cm-1": 60, "speed_km_per_s": 7.1, "lifetime_ps": 18, "percent_of_heat": 8.1}, {"branch": 2, "at": "q = (1/5, 0, 0)", "equivalent_wavevectors": 6, "frequency_cm-1": 34, "speed_km_per_s": 4.1, "lifetime_ps": 39, "percent_of_heat": 5.7}, {"branch": 3, "at": "q = (0, 1/5, 1/5)", "equivalent_wavevectors": 6, "frequency_cm-1": 73, "speed_km_per_s": 6.9, "lifetime_ps": 12, "percent_of_heat": 4.0}, {"branch": 1, "at": "q = (1/5, 0, 0)", "equivalent_wavevectors": 6, "frequency_cm-1": 28, "speed_km_per_s": 3.3, "lifetime_ps": 38, "percent_of_heat": 3.6}, {"branch": 2, "at": "q = (1/5, 0, 1/5)", "equivalent_wavevectors": 6, "frequency_cm-1": 41, "speed_km_per_s": 4.0, "lifetime_ps": 29, "percent_of_heat": 3.2}, {"branch": 3, "at": "q = (1/5, 0, 1/5)", "equivalent_wavevectors": 6, "frequency_cm-1": 71, "speed_km_per_s": 6.8, "lifetime_ps": 10.0, "percent_of_heat": 3.2}, {"branch": 3, "at": "q = (0, 0, 1/5)", "equivalent_wavevectors": 2, "frequency_cm-1": 39, "speed_km_per_s": 6.1, "lifetime_ps": 31, "percent_of_heat": 2.5}, {"branch": 1, "at": "q = (0, 0, 1/5)", "equivalent_wavevectors": 2, "frequency_cm-1": 22, "speed_km_per_s": 3.5, "lifetime_ps": 93, "percent_of_heat": 2.5}], "heat_capacity_weighted_anharmonic_linewidth_percent_of_frequency": 2.6, "cubic_forces_at_classical_thermal_displacements_percent_of_harmonic": 20, "four_phonon_percent_of_heat_carrying_phonons_scattering": 4, "tunnelling_percent_of_conductivity": 10}, "ground_state": {"method": "r²SCAN+U", "program": "dft", "energy_above_hull_meV_per_atom": 30, "magnetic_order": "ferromagnetic", "kind_of_order_is_decided_in_this_method": false}, "notes_on_the_results": {"notes": ["The conductivity would be 4% higher without four-phonon scattering, and unchanged in the relaxation-time approximation.", "Our own correction for the longest sound waves, which phono3py's mesh samples poorly, gives 16% of the conductivity.", "The grains' walls are taken to scatter every phonon. The conductivity in grains includes 0.60 W/(m K) of tunnelling, which was calculated again with the walls' scattering added to the modes' widths. The values by axis within one grain include tunnelling.", "Tunnelling isn't calculated again for the mean values without four-phonon scattering and with one isotope of each element, but is held at 0.60 W/(m K).", "By the fitted force constants, the lowest optical mode at Γ is 119 cm⁻¹, with 80% of its kinetic energy on Y and 16% on O; and the lowest mode of the waves that double the cell, at q = (1/2, 0, 1/2), is 79 cm⁻¹, with 73% of its kinetic energy on Y and 18% on O (14% on O2). A mode can be low because its atoms are heavy, so these shares needn't show which atom is held most loosely.", "A separate calculation of its harmonic spectrum, by frozen waves, found no imaginary mode at its own wavevectors.", "The remaining notes are on the crystal's structure and ground state.", "The magnetic order is undecided, since the lowest states are too close to rank with confidence."]}, "run_times": {"this_property": ["Drawing of randomly displaced supercells: 2 s on 4 vCPUs (AMD EPYC).", "r²SCAN+U single point, 74 runs (spin-polarised): from 11 s (60 atoms, 4 k-points) to 66 s (100 atoms, 2×2×2 k-mesh) on 16 vCPUs, summing to 33 min.", "PBEsol+U single point (20 atoms, 54 k-points, spin-polarised): 12 s on 4 vCPUs (AMD EPYC).", "PBEsol+U single point (20 atoms, 160 k-points, spin-polarised): 10 s on 16 vCPUs (AMD EPYC).", "PBEsol+U relaxation (20 atoms, 54 k-points, spin-polarised, 5 steps): 11 s on 16 vCPUs (AMD EPYC).", "PBEsol+U single point with band energies, 3 runs (20 atoms, 160 k-points, spin-polarised): from 18 s (bands at 55 k-points) to 20 s (bands at 30 k-points) on 16 vCPUs, summing to 56 s.", "PBEsol+U DFPT permittivity and Born charges with their ground state (20 atoms, 54 k-points, further k-points of its own for the field's response, spin-polarised): 32 s on 16 vCPUs (AMD EPYC).", "phono3py and FourPhonon, phonon Boltzmann transport with three-phonon scattering and randomly sampled four-phonon processes, after a fit of force constants to given forces (20 atoms, 375 three-phonon q-points): 4.7 min on 16 vCPUs (Intel Xeon).", "Together these used 11 vCPU-hours."]}}